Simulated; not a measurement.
{"formula": "Fe4O5", "space_group": "Cmc2_1", "property": "the elastic constants, and the bulk, shear and Young's moduli", "method": {"name": "small strains, starting from the crystal as relaxed in BEEF-vdW", "program": "VASP 6.6.1", "run_in": "BEEF-vdW", "as_run": ["VASP strained the relaxed crystal, in BEEF-vdW."], "in_general": "The cell is strained slightly along each independent direction, its atoms are relaxed, and the elastic constants are read from the stresses, in the ground state's own method and magnetic order. The moduli are Hill's means for a dense polycrystal at 0 K. They say how a perfect crystal gives at first, and nothing of when it yields or breaks. Our DFT code, VASP or ABINIT gives the forces and stresses, and our own scripts fit the constants to them. Outside our DFT code they also relax the atoms, and they correct VASP's stress for its cutoff.", "caveats": ["The ground state's runs didn't search the filling of the open d or f shell, so a state of lower energy, perhaps with a gap, may have been missed."]}, "notes": ["VASP strained the relaxed crystal, in BEEF-vdW."], "values": {"bulk_modulus_in_GPa": null, "shear_modulus_in_GPa": null, "Young's_modulus_in_GPa": null}, "structure": {"cell": {"a": 2.854, "b": 10.003, "c": 12.777}, "sites": [["Fe", "4a", 0, 0.0052, 0], ["Fe", "4a", 0, 0.2371, 0.1281], ["Fe", "4a", 0, 0.2518, 0.8698], ["Fe", "4a", 0, 0.4911, 0.2512], ["O", "4a", 0, 0.1261, 0.3015], ["O", "4a", 0, 0.1532, 0.7128], ["O", "4a", 0, 0.3464, 0.0015], ["O", "4a", 0, 0.3983, 0.3993], ["O", "4a", 0, 0.4169, 0.613]], "relaxed_in": "BEEF-vdW", "starting_structure": "a measured one from the Crystallography Open Database"}, "notes_on_the_results": {"notes": ["Stiffness: no result. A strained cell's calculation didn't finish."]}, "run_times": {"this_calculation": ["The learned potential PET-OMat, finite-difference Hessian to precondition DFT's relaxation, 6 runs (18 atoms): 15 to 20 s each on 4 vCPUs (AMD EPYC), summing to 1.7 min.", "VASP, BEEF-vdW relaxation in a fixed cell for the elastic constants, unfinished (18 atoms, 2,000 k-points, spin-polarised): 2.1 h on 32 vCPUs (AMD EPYC).", "Together these used 69 vCPU-hours."]}}